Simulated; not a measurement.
{"formula": "CsZnIn2Cl5", "space_group": "I4/mcm", "property": "electric field gradients and quadrupole couplings", "method": {"name": "r²SCAN+rVV10", "program": "dft", "known_error": "In our tests on 74 crystals, 83 quadrupole couplings of various elements lay typically 10% from the measured ones, and within 25% four times in five, though small ones can be far off."}, "notes": ["The gradients are for atoms at rest. Vzz is the tensor's principal value of largest size. A coupling is the size of eQVzz/h, for the isotope's tabulated quadrupole moment Q (Stone, IAEA, INDC(NDS)-0833, 2021). A site's number counts its element's sites in the structure's order.", "Spin–orbit coupling is left out, which can move the gradients at and beside In. In our tests it moved some heavy elements' by next to nothing, and Bi's in Bi₂Se₃ by over half.", "The remaining notes are on the crystal's structure and ground state.", "The gap of a halide in r²SCAN+rVV10 is typically 25 to 35% too narrow, by our tests."], "structure": {"cell": {"a": 8.456, "c": 14.399}, "sites": [["Cs", "4a", 0, 0, 0.25], ["Zn", "4b", 0, 0.5, 0.25], ["In", "8h", 0.1654, 0.6654, 0], ["Cl", "4c", 0, 0, 0], ["Cl", "16l", 0.1488, 0.6488, 0.3477]], "relaxed_in": "r²SCAN+rVV10", "starting_structure": "a calculated one from the Alexandria database"}, "values": {"sites": {"Cs": {"Vzz_1e21_V_per_m2": -0.87, "asymmetry": 0.0, "isotope": "133Cs", "quadrupole_coupling_size_MHz": 0.072, "highest_NQR_line_MHz": 0.015}, "Zn": {"Vzz_1e21_V_per_m2": -1.51, "asymmetry": 0.0, "isotope": "67Zn", "quadrupole_coupling_size_MHz": 4.44, "highest_NQR_line_MHz": 1.33}, "In": {"Vzz_1e21_V_per_m2": -3.48, "asymmetry": 0.51, "isotope": "115In", "quadrupole_coupling_size_MHz": 65.0, "highest_NQR_line_MHz": 10.6}, "Cl1": {"Vzz_1e21_V_per_m2": -4.18, "asymmetry": 0.0, "Vzz_axis": "along c", "isotope": "35Cl", "quadrupole_coupling_size_MHz": 8.25, "highest_NQR_line_MHz": 4.13}, "Cl2": {"Vzz_1e21_V_per_m2": 11.4, "asymmetry": 0.01, "Vzz_axis": "towards a neighbouring Zn", "isotope": "35Cl", "quadrupole_coupling_size_MHz": 22.5, "highest_NQR_line_MHz": 11.3}}}, "ground_state": {"method": "r²SCAN+rVV10", "program": "dft", "energy_above_hull_meV_per_atom": 9, "magnetic_order": "none"}, "notes_on_the_results": {"notes": ["By Löwdin's projections, Cl1's p orbital along the axis of Vzz holds 1.87 electrons, and the two across it 1.80 each on average; Cl2's p orbital along the axis of Vzz holds 1.76 electrons, and the two across it 1.88 each on average. These counts move charge from anions to cations, so they compare only between sites with like neighbours, and to about 0.03 electron. In our tests an imbalance of under 0.2 electron followed the gradient poorly."]}, "run_times": {"this_property": ["r²SCAN+rVV10 single point with electric field gradients (18 atoms, 75 k-points): 52 s on 4 vCPUs (Intel Xeon).", "r²SCAN+rVV10 single point (18 atoms, 75 k-points): 43 s on 4 vCPUs (Intel Xeon).", "Together these used 6.3 vCPU-minutes."]}}